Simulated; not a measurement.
{"molecule": "TaF2(NH2)", "what": "How amidodifluorotantalum ionises, takes up an electron and breaks into ions, in the gas", "formula": "H2F2NTa", "ligands": {"NH2": "amido"}, "about": "Each species is calculated as one molecule in vacuum, in its lowest form found. Molecules are chosen to fill series, and some have never been made.", "series": ["The ions of MF2(NH2), in the gas", "The ions of TaF2X, in the gas", "The ions of TaFₙ(NH2), in the gas", "The ions of TaF₃₋ₙ(NH2)ₙ, in the gas", "Ions by the loss of F from MF2(NH2), in the gas", "Ions by the loss of F from TaF2X, in the gas", "Ions by the loss of F from TaFₙ(NH2), in the gas", "Ions by the loss of NH2 from MF2(NH2), in the gas", "Ions by the loss of X from TaF2X, in the gas", "Ions by the loss of NH2 from TaFₙ(NH2), in the gas"], "method": {"program": "PySCF 2.15.1, with density fitting. Our own code converges most of its orbitals, by direct minimisation, moves the atoms, and does some of its sums in a faster order.", "structures": "Relaxed in ωB97X-D3(BJ) and def2-TZVP (def2-SVP on C and H past 12 atoms), with core potentials beyond Kr, and with diffuse s and p functions for an anion. Differences of its forces gave the harmonic vibrations. Hirshfeld's charges and spins rest on spherical, spin-restricted Hartree–Fock atoms in their ground configurations, with fractional fillings.", "search": "A neutral's shapes, conformers and spins were searched with the learned potential OrbMol-v2, and then with DFT. Each ion was relaxed in its likely spins, first in def2-SVP, from the neutral's structure, from forms that the potential proposed and, with up to 8 atoms, from stretched and bent ones. It's the lowest form that any start reached, even if its bonds changed. Other isomers weren't searched for, and may lie lower.", "energies": "Differences of single points on those structures, with all electrons and scalar relativity (X2C), in x2c-TZVPPall with diffuse s, p and d functions (on H, x2c-TZVPall with a diffuse s). Each electronic state is the lowest found in ωB97X-D3(BJ), and the other methods start from it. Open shells are unrestricted, and so is a singlet where that was found to lower it. The main method is ωB97M-V, whose VV10 term is added after convergence, and B2GP-PLYP is a double hybrid. Each species has the spin that is lowest in ωB97M-V, unless all three other functionals put another lower. PBE0, and r²SCAN more so, tend to spread a hole or an extra electron too widely, which makes such ions too stable. An anion counts only if it holds its electron, in ωB97M-V and at its own structure, since the energy of one that doesn't depends on the basis.", "CCSD(T)": "On BHandHLYP's determinant of the same state, in x2c-QZVPPall with diffuse s to f functions (on H, x2c-TZVPPall with diffuse s and p). The empty orbitals are cut to the natural ones with fillings over about 10⁻⁴, and MP2 adds the rest. The valence is correlated, with the outer core of groups 1 to 12 and the filled d shell of groups 13 and 14. It isn't extrapolated to a complete basis.", "shared_terms": "Every method's value includes the same spin–orbit shift, from two-component X2C with Boettger's screening, in a split-valence basis, with 30% exact and 70% non-collinear Slater exchange, whose spin part is scaled where a transition metal's spin would otherwise change. In tests that scaling itself lowered a state by up to 0.14 eV (2% of an ionisation energy), and which states had it isn't recorded. The shift can also miss much of a degenerate level's lowering, which matters most in small radicals of heavy metals. Adiabatic values and thresholds are for 0 K, with the same unscaled zero-point energies. Vertical ones have none. An affinity is positive where the anion lies below the neutral.", "neutrals_whose_search_was_refined_in_PBE0-D3(BJ)_in_dft": ["TaF2", "NH2"]}, "checks_against_measurements": ["On 24 measured vertical ionisation energies of transition metals' compounds (d⁰ and d¹⁰ halides and oxides, metallocenes and two carbonyls), ωB97M-V is off by a mean of 0.22 eV (2.3%), which passes the limit of 5% that was set beforehand, as do its trends. It had no case like this one, so this counts as unchecked.", "On 23 measured adiabatic ionisation energies of transition metals' compounds (small oxides, carbonyls, Cp compounds and three monofluorides), ωB97M-V is off by a mean of 0.22 eV (2.9%), which passes the limit of 5% that was set beforehand, as do its trends. It had no case like this one, so this counts as unchecked.", "On 36 measured adiabatic electron affinities of transition metals' compounds (mostly oxides and carbonyls, with only two halides), ωB97M-V is off by a mean of 0.20 eV (9.8%), which passes the limit of 12% that was set beforehand, as do its trends. It had no case like this one, so this counts as unchecked.", "On 14 measured vertical detachment energies (two thirds of them of metal halides' closed-shell anions), ωB97M-V is off by a mean of 0.13 eV (2.7%), but that is too few to judge. It gave no value for 1 more. Its mean signed error is -2.0%, and its largest is 0.22 eV. Its differences between related molecules are 17% off, and 5 of the 5 that are clearly not zero have the right sign. The other methods' mean errors are PBE0-D3(BJ) 11.1% on 14, r²SCAN-D4 15.0% on 14, B2GP-PLYP-D3(BJ) 5.4% on 14, CCSD(T) 1.2% on 14.", "On 16 measured thresholds of dissociative ionisation (of halomethanes, three hydrides and three carbonyls), ωB97M-V is off by a mean of 0.25 eV (2.1%), which passes the limit of 3% that was set beforehand, as do its trends. It had no case like this one, so this counts as unchecked.", "Vertical affinities and the other thresholds have no check of their own."], "check_of_the_search": "120 of these molecules, of up to 25 atoms, were drawn at random and calculated again from other starts, with twice the search. Of 63 main-group ones, 59 kept their ionisation energies and adiabatic affinity within 0.05 eV (about 0.5% of an ionisation energy), and in 1 a value changed by over 0.2 eV or only one search found the ion. Of 57 with a transition metal, 54 kept their ionisation energies and adiabatic affinity within 0.05 eV (about 0.5% of an ionisation energy), and in none a value changed by over 0.2 eV or only one search found the ion.", "check_in_a_second_code": "Psi4 1.11 repeated ωB97M-V's single points for 56 small molecules drawn at random, from its own first guess and with no search for the electronic state. Of 99 adiabatic ionisation energies and affinities, 88 agree within 0.02 eV (about 0.2% of an ionisation energy, or 1% of an affinity), and 9 differ by over 0.1 eV. In 8 of those Psi4's total energies are the higher, as they would be if it stopped in a higher state. The median difference is 0.3 meV. ", "doubts": ["Some of these results are doubtful; see the notes after them."], "ionisation": {"vertical_ionisation_energy": {"eV": {"ωB97M-V": 7.28, "PBE0-D3(BJ)": 7.1, "r²SCAN-D4": 6.97, "B2GP-PLYP-D3(BJ)": 7.17, "CCSD(T)": 7.24}, "agreement": "They agree on its sign, and span 0.31 eV (4% of ωB97M-V's).", "of_which_eV": {"spin–orbit": 0.04}}, "adiabatic_ionisation_energy": {"eV": {"ωB97M-V": 7.2, "PBE0-D3(BJ)": 7.01, "r²SCAN-D4": 6.88, "B2GP-PLYP-D3(BJ)": 7.1, "CCSD(T)": 7.19}, "agreement": "They agree on its sign, and span 0.32 eV (4% of ωB97M-V's).", "of_which_eV": {"zero-point": 0.03, "spin–orbit": 0.03}}, "the_ion's_relaxation_from_the_neutral's_structure_in_ωB97M-V_eV": -0.1, "the_orbital_that_is_emptied_in_ωB97M-V": {"percent_on": {"Ta 5d": 58, "Ta 6s": 40}, "rms_radius_Å": 1.6, "without_that_electron_it_is_a": "doublet"}}, "attachment": {"adiabatic_electron_affinity": {"eV": {"ωB97M-V": 0.52, "PBE0-D3(BJ)": 0.61, "r²SCAN-D4": 0.61, "B2GP-PLYP-D3(BJ)": 0.59, "CCSD(T)": 0.65}, "agreement": "They agree on its sign, and span 0.13 eV (25% of ωB97M-V's).", "of_which_eV": {"zero-point": 0.03, "spin–orbit": -0.04}}, "anion's_vertical_detachment_energy": {"eV": {"ωB97M-V": 0.79, "PBE0-D3(BJ)": 0.82, "r²SCAN-D4": 0.7, "B2GP-PLYP-D3(BJ)": 0.88, "CCSD(T)": 0.98}, "agreement": "They agree on its sign, and span 0.28 eV (35% of ωB97M-V's).", "of_which_eV": {"spin–orbit": -0.11}}, "the_extra_electron's_orbital_in_the_relaxed_anion_in_ωB97M-V": {"percent_on": {"Ta 5d": 83, "Ta 6s": 9}, "rms_radius_Å": 1.5, "note": "One of the two states is a broken-symmetry singlet, which can make this orbital too local.", "without_that_electron_it_is_a": "singlet"}, "notes": ["At the neutral's structure, TaF2(NH2)⁻ isn't bound in these calculations, so no vertical affinity is given.", "With its dipole of 2.7 D in ωB97M-V, the neutral may hold an electron very weakly at its own structure, farther out than these bases reach."]}, "breaking": {"a_threshold_is": "The least energy that an electron has to bring, for two parts at rest in their lowest forms. An ion can appear later than that, since no barrier or rate of breaking is calculated, and attachment happens only at the molecule's resonances, which aren't calculated either. A negative threshold means that the step gives out energy. To break a bond into neutrals or an ion pair, an electron usually has to excite the molecule first, which can take several eV more than the energy given. Only the breaks that are listed were calculated, and another, such as one within a ligand or the loss of H2 or HX, may need less.", "breaks": [{"parts": [{"species": "TaF(NH2)", "name": "amidofluorotantalum", "spins": {"TaF(NH2)": "doublet", "TaF(NH2)⁺": "triplet", "TaF(NH2)⁻": "triplet"}, "in_ωB97M-V_eV": {"adiabatic ionisation energy": 7.33, "adiabatic electron affinity": 0.7}}, {"species": "F", "name": "fluorine atom", "spins": {"F": "doublet", "F⁺": "triplet", "F⁻": "singlet"}, "in_ωB97M-V_eV": {"adiabatic ionisation energy": 17.43, "adiabatic electron affinity": 3.34}}], "thresholds": [{"bond dissociation energy at 0 K": "TaF2(NH2) → TaF(NH2) + F", "eV": {"ωB97M-V": 6.52, "PBE0-D3(BJ)": 6.42, "r²SCAN-D4": 6.51, "B2GP-PLYP-D3(BJ)": 6.61, "CCSD(T)": 6.56}, "agreement": "They agree on its sign, and span 0.19 eV (3% of ωB97M-V's).", "of_which_eV": {"zero-point": -0.08, "spin–orbit": -0.14}}, {"dissociative ionisation": "e⁻ + TaF2(NH2) → TaF(NH2)⁺ + F + 2 e⁻", "eV": {"ωB97M-V": 13.85, "PBE0-D3(BJ)": 13.54, "r²SCAN-D4": 13.63, "B2GP-PLYP-D3(BJ)": 13.79, "CCSD(T)": 13.89}, "agreement": "They agree on its sign, and span 0.35 eV (3% of ωB97M-V's).", "of_which_eV": {"zero-point": -0.05, "spin–orbit": -0.05}, "dissociation_energy_of_TaF2(NH2)⁺_into_these_in_ωB97M-V_eV": 6.65}, {"dissociative ionisation": "e⁻ + TaF2(NH2) → TaF(NH2) + F⁺ + 2 e⁻", "eV": {"ωB97M-V": 23.95, "PBE0-D3(BJ)": 23.86, "r²SCAN-D4": 24.03, "B2GP-PLYP-D3(BJ)": 23.98, "CCSD(T)": 23.88}, "agreement": "They agree on its sign, and span 0.17 eV (1% of ωB97M-V's).", "of_which_eV": {"zero-point": -0.08, "spin–orbit": -0.14}, "dissociation_energy_of_TaF2(NH2)⁺_into_these_in_ωB97M-V_eV": 16.76}, {"dissociative attachment": "e⁻ + TaF2(NH2) → TaF(NH2)⁻ + F", "eV": {"ωB97M-V": 5.82, "PBE0-D3(BJ)": 5.74, "r²SCAN-D4": 6.01, "B2GP-PLYP-D3(BJ)": 5.88, "CCSD(T)": 5.76}, "agreement": "They agree on its sign, and span 0.27 eV (5% of ωB97M-V's).", "of_which_eV": {"zero-point": -0.12, "spin–orbit": 0.04}, "dissociation_energy_of_TaF2(NH2)⁻_into_these_in_ωB97M-V_eV": 6.35}, {"dissociative attachment": "e⁻ + TaF2(NH2) → TaF(NH2) + F⁻", "eV": {"ωB97M-V": 3.19, "PBE0-D3(BJ)": 3.2, "r²SCAN-D4": 3.22, "B2GP-PLYP-D3(BJ)": 3.26, "CCSD(T)": 3.22}, "agreement": "They agree on its sign, and span 0.07 eV (2% of ωB97M-V's).", "of_which_eV": {"zero-point": -0.08, "spin–orbit": -0.14}, "dissociation_energy_of_TaF2(NH2)⁻_into_these_in_ωB97M-V_eV": 3.71}, {"ion pair": "e⁻ + TaF2(NH2) → TaF(NH2)⁺ + F⁻ + e⁻", "eV": {"ωB97M-V": 10.51, "PBE0-D3(BJ)": 10.32, "r²SCAN-D4": 10.35, "B2GP-PLYP-D3(BJ)": 10.44, "CCSD(T)": 10.54}, "agreement": "They agree on its sign, and span 0.22 eV (2% of ωB97M-V's).", "of_which_eV": {"zero-point": -0.05, "spin–orbit": -0.05}}]}, {"parts": [{"species": "TaF2", "name": "tantalum difluoride", "spins": {"TaF2": "quartet", "TaF2⁺": "triplet", "TaF2⁻": "triplet"}, "in_ωB97M-V_eV": {"adiabatic ionisation energy": 7.99, "adiabatic electron affinity": 1.52}}, {"species": "NH2", "name": "amino radical", "spins": {"NH2": "doublet", "NH2⁺": "triplet", "NH2⁻": "singlet"}, "in_ωB97M-V_eV": {"adiabatic ionisation energy": 11.11, "adiabatic electron affinity": 0.67}}], "thresholds": [{"bond dissociation energy at 0 K": "TaF2(NH2) → TaF2 + NH2", "eV": {"ωB97M-V": 4.64, "PBE0-D3(BJ)": 4.32, "r²SCAN-D4": 4.29, "B2GP-PLYP-D3(BJ)": 4.57, "CCSD(T)": 4.52}, "agreement": "They agree on its sign, and span 0.35 eV (8% of ωB97M-V's).", "of_which_eV": {"zero-point": -0.17, "spin–orbit": 0.08}}, {"dissociative ionisation": "e⁻ + TaF2(NH2) → TaF2⁺ + NH2 + 2 e⁻", "eV": {"ωB97M-V": 12.63, "PBE0-D3(BJ)": 12.42, "r²SCAN-D4": 12.31, "B2GP-PLYP-D3(BJ)": 12.6, "CCSD(T)": 12.63}, "agreement": "They agree on its sign, and span 0.32 eV (3% of ωB97M-V's).", "of_which_eV": {"zero-point": -0.15, "spin–orbit": -0.05}, "dissociation_energy_of_TaF2(NH2)⁺_into_these_in_ωB97M-V_eV": 5.43}, {"dissociative ionisation": "e⁻ + TaF2(NH2) → TaF2 + NH2⁺ + 2 e⁻", "eV": {"ωB97M-V": 15.75, "PBE0-D3(BJ)": 15.41, "r²SCAN-D4": 15.37, "B2GP-PLYP-D3(BJ)": 15.65, "CCSD(T)": 15.65}, "agreement": "They agree on its sign, and span 0.38 eV (2% of ωB97M-V's).", "of_which_eV": {"zero-point": -0.23, "spin–orbit": 0.08}, "dissociation_energy_of_TaF2(NH2)⁺_into_these_in_ωB97M-V_eV": 8.55}, {"dissociative attachment": "e⁻ + TaF2(NH2) → TaF2⁻ + NH2", "eV": {"ωB97M-V": 3.12, "PBE0-D3(BJ)": 3.11, "r²SCAN-D4": 3.21, "B2GP-PLYP-D3(BJ)": 3.18, "CCSD(T)": 3.07}, "agreement": "They agree on its sign, and span 0.14 eV (4% of ωB97M-V's).", "of_which_eV": {"zero-point": -0.17, "spin–orbit": 0.06}, "dissociation_energy_of_TaF2(NH2)⁻_into_these_in_ωB97M-V_eV": 3.64}, {"dissociative attachment": "e⁻ + TaF2(NH2) → TaF2 + NH2⁻", "eV": {"ωB97M-V": 3.97, "PBE0-D3(BJ)": 3.78, "r²SCAN-D4": 3.75, "B2GP-PLYP-D3(BJ)": 3.92, "CCSD(T)": 3.8}, "agreement": "They agree on its sign, and span 0.22 eV (6% of ωB97M-V's).", "of_which_eV": {"zero-point": -0.18, "spin–orbit": 0.08}, "dissociation_energy_of_TaF2(NH2)⁻_into_these_in_ωB97M-V_eV": 4.49}, {"ion pair": "e⁻ + TaF2(NH2) → TaF2⁺ + NH2⁻ + e⁻", "eV": {"ωB97M-V": 11.96, "PBE0-D3(BJ)": 11.88, "r²SCAN-D4": 11.78, "B2GP-PLYP-D3(BJ)": 11.96, "CCSD(T)": 11.91}, "agreement": "They agree on its sign, and span 0.18 eV (2% of ωB97M-V's).", "of_which_eV": {"zero-point": -0.16, "spin–orbit": -0.05}}]}], "notes": ["In ωB97M-V the lowest dissociative ionisation here is e⁻ + TaF2(NH2) → TaF2⁺ + NH2 + 2 e⁻, at 12.63 eV. It's the lowest in the other methods too.", "In ωB97M-V the lowest dissociative attachment here is e⁻ + TaF2(NH2) → TaF2⁻ + NH2, at 3.12 eV. It's the lowest in the other methods too."]}, "structures": [{"species": "TaF2(NH2)", "spin": "singlet", "spins_relaxed": ["singlet", "triplet"], "electronic_energies_of_other_low_spins_over_this_one_eV": {"triplet": {"ωB97M-V": 0.34, "PBE0-D3(BJ)": 0.13, "r²SCAN-D4": 0.12, "B2GP-PLYP-D3(BJ)": 0.3}}, "starts_relaxed": {"by the learned potential": 50, "by DFT": 10}, "in_ωB97X-D3(BJ)": {"parts": [{"part": "Ta", "count": 1, "Hirshfeld_charge_e": 0.49}, {"part": "F", "count": 2, "distances_Å": {"Ta–F": 1.855}, "Hirshfeld_charge_e": -0.22}, {"part": "NH2", "count": 1, "distances_Å": {"Ta–N": 1.94}, "Hirshfeld_charge_e": -0.05}], "angles_degrees": {"F–Ta–F": [126], "F–Ta–N": [117]}, "zero_point_energy_eV": 0.78, "harmonic_wavenumbers_cm⁻¹": "148 152 154 203 499 519 695 701 715 1552 3578 3666", "atoms_Å": "Ta 0.000 0.000 0.000; F -1.374 0.885 -0.877; F 0.013 -0.493 1.788; N 1.566 -0.446 -1.055; H 1.681 -0.232 -2.037; H 2.387 -0.922 -0.707"}}, {"species": "TaF2(NH2)⁺", "spin": "doublet", "⟨S²⟩_in_ωB97M-V": 0.75, "starts_relaxed": {"by the learned potential": 22, "by DFT": 7}, "in_ωB97X-D3(BJ)": {"parts": [{"part": "Ta", "count": 1, "Hirshfeld_charge_e": 1.14, "Hirshfeld_spin": 0.99}, {"part": "F", "count": 2, "distances_Å": {"Ta–F": 1.823}, "Hirshfeld_charge_e": -0.14, "Hirshfeld_spin": 0.01}, {"part": "NH2", "count": 1, "distances_Å": {"Ta–N": 1.9}, "Hirshfeld_charge_e": 0.13, "Hirshfeld_spin": -0.01}], "angles_degrees": {"F–Ta–F": [128], "F–Ta–N": [116]}, "zero_point_energy_eV": 0.813, "harmonic_wavenumbers_cm⁻¹": "89 167 180 434 581 727 760 766 784 1553 3496 3575", "atoms_Å": "Ta 0.000 0.000 0.000; F -1.335 0.862 -0.894; F 0.062 -0.476 1.759; N 1.529 -0.444 -1.036; H 1.646 -0.238 -2.027; H 2.360 -0.922 -0.690"}}, {"species": "TaF2(NH2)⁻", "spin": "doublet", "⟨S²⟩_in_ωB97M-V": 0.76, "spins_relaxed": ["doublet", "quartet"], "starts_relaxed": {"by the learned potential": 44, "by DFT": 14}, "in_ωB97X-D3(BJ)": {"parts": [{"part": "Ta", "count": 1, "Hirshfeld_charge_e": -0.06, "Hirshfeld_spin": 0.92}, {"part": "F", "count": 2, "distances_Å": {"Ta–F": 1.92}, "Hirshfeld_charge_e": -0.32, "Hirshfeld_spin": 0.01}, {"part": "NH2", "count": 1, "distances_Å": {"Ta–N": 2.004}, "Hirshfeld_charge_e": -0.3, "Hirshfeld_spin": 0.07}], "angles_degrees": {"F–Ta–F": [141], "F–Ta–N": [110]}, "zero_point_energy_eV": 0.751, "harmonic_wavenumbers_cm⁻¹": "126 128 144 375 403 562 572 582 616 1532 3500 3582", "atoms_Å": "Ta 0.000 0.000 0.000; F -1.509 0.372 -1.128; F 0.476 -0.090 1.858; N 1.599 -0.432 -1.129; H 2.267 0.252 -1.466; H 1.848 -1.364 -1.441"}}], "notes_on_the_results": {"doubts": ["The methods disagree on the spin of TaF(NH2): the quartet is lower in PBE0-D3(BJ), by up to 0.08 eV. The relaxed TaF(NH2) is taken as the doublet in every method.", "In the reference determinant of B2GP-PLYP-D3(BJ), TaF(NH2) is a mixture of spins (⟨S²⟩ is 1.31, against 0.75 for a pure doublet), which makes B2GP-PLYP-D3(BJ) less sure.", "The singlet of TaF(NH2)⁺ lies too close to its triplet to be sure of its spin.", "The methods disagree on the spin of TaF(NH2)⁻: the singlet is lower in r²SCAN-D4, by up to 0.06 eV. The relaxed TaF(NH2)⁻ is taken as the triplet in every method.", "The methods disagree on the spin of TaF2: the doublet is lower in ωB97M-V, by up to 0.05 eV. The relaxed TaF2 is taken as the quartet in every method.", "The methods disagree on the spin of TaF2⁻: the singlet is lower in r²SCAN-D4, by up to 0.10 eV. The relaxed TaF2⁻ is taken as the triplet in every method.", "In ωB97M-V, TaF2(NH2) at the anion's structure is a mixture of spins (⟨S²⟩ is 0.57, against 0.00 for a pure singlet), and no energy is corrected for that."]}, "run_times": ["search over shapes, conformers and spins, with the learned potential OrbMol-v2, 2 runs (5 to 6 atoms): 20 to 26 s each on 4 vCPUs (AMD EPYC).", "ωB97X-D3(BJ) relaxations of a neutral species, with its vibrations, and its single points in four functionals and with spin–orbit coupling, and its ions at that structure, its Hartree–Fock orbitals and its dipole in small fields, in PySCF, 5 runs (1 to 6 atoms): 14 to 980 s each on 4 vCPUs (AMD EPYC, Intel Xeon).", "CCSD(T) in a quadruple-zeta basis, in PySCF, 5 runs (6 atoms): 100 to 663 s each on 16 vCPUs (AMD EPYC, Intel Xeon).", "search over the ions' shapes, conformers and spins, with the learned potential OrbMol-v2, 4 runs (3 to 6 atoms): 16 to 35 s each on 4 vCPUs (AMD EPYC).", "ωB97X-D3(BJ) relaxations of a cation, with its vibrations, and its single points in four functionals and with spin–orbit coupling, in PySCF, 5 runs (1 to 6 atoms): 10 to 634 s each on 4 vCPUs (AMD EPYC).", "ωB97X-D3(BJ) relaxations of an anion, with its vibrations, and its single points in four functionals and with spin–orbit coupling, in PySCF, 5 runs (1 to 6 atoms): 13 to 1,004 s each on 4 vCPUs (AMD EPYC, Intel Xeon).", "CCSD(T) in a quadruple-zeta basis, in PySCF, 12 runs (3 to 5 atoms): 85 to 434 s each on 8 vCPUs (AMD EPYC, Intel Xeon).", "CCSD(T) in a quadruple-zeta basis, in PySCF, 6 runs (1 to 3 atoms): 7 to 10 s each on 4 vCPUs (AMD EPYC).", "a repeat of two charges' ωB97M-V single points, for the orbital between them, in PySCF (6 atoms): 57 s on 4 vCPUs (AMD EPYC)."]}